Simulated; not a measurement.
{"formula": "PrAlO3", "space_group": "Pm-3m", "property": "Bader charges", "method": {"name": "r²SCAN, with Bader's analysis of the density", "program": "our DFT code", "known_error": "In our tests on ten compounds of lanthanides with 4f in the core, our DFT code's charge on the lanthanide was 0.03 to 0.08 e higher than VASP's, and no other element's differed by more."}, "notes": ["A Bader charge is not an oxidation state: in a salt it's usually smaller, and in an alloy it also counts how the atoms share the space.", "Our own script averages the atoms' charges, and gives any maximum of the density on a bond between two like atoms of a non-metal or metalloid to those atoms.", "The remaining notes are on the crystal's structure and ground state.", "A real form can lie above another if it is made at high pressure or temperature. DFT can also misrank two forms, as r²SCAN puts rutile above anatase, and hcp Co above bcc.", "Pr is calculated as trivalent, with its 4f electrons held in the core, so their moment and levels are left out. Its PAW file is pslibrary's, regenerated with an added f projector that was set by agreement with VASP.", "Pr's filled 4f level can really lie above the anions' bands, and narrow the gap greatly.", "The gap in r²SCAN is usually too narrow, unless a real 4f level lies inside it."], "values": {"mean_charges_e": {"Pr": 2.23, "Al": 2.6, "O": -1.61}, "mean_basin_volumes_Å3": {"Pr": 15.7, "Al": 3.0, "O": 11.6}}, "structure": {"cell": {"a": 3.765}, "sites": [["Pr", "1a", 0, 0, 0], ["Al", "1b", 0.5, 0.5, 0.5], ["O", "3c", 0, 0.5, 0.5]], "relaxed_in": "r²SCAN", "starting_structure": "a calculated one from the Materials Project"}, "ground_state": {"method": "r²SCAN", "program": "our DFT code", "energy_above_hull_meV_per_atom": 12, "magnetic_order_without_4f_moments": "none"}, "notes_on_the_results": {"notes": ["The remaining notes are on the crystal's structure and ground state.", "The crystal lies 12 meV per atom above another structure of this formula, one from the Materials Project in space group R-3c."]}, "run_times": {"this_property": ["Our DFT code, r²SCAN single point with Bader charges (5 atoms, 686 k-points): 5 s on 4 vCPUs (AMD EPYC)."]}}